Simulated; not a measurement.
{"material": "amorphous SiO₂/largely crystalline HfO₂ with an oxide layer of 50% Ca and 50% Sc", "family": "dipole layers between amorphous silica and largely crystalline hafnia", "design": {"dopant": "Sc", "codopant": "Ca", "share": 50}, "added_cations_1e14_per_cm2": {"Ca": 3.63, "Sc": 3.63}, "method": "Learned potentials made this structure. NEP89 quenched the two films, and PET-MAD relaxed them, and then, with every mass set to 25 u, melted the middle of the stack at 5000 K, held it at 3200 K for 4.5 ps, cooled it to 1400 K in 9 ps and then to 100 K, and relaxed it. r²SCAN at 500 eV (PAW, Γ point, dipole correction) then relaxed it for up to 12 steps, towards 0.12 eV/Å. Atoms tagged 0 stayed where the potentials put them, and those tagged 2 moved as one body. The undoped stacks' and crystalline oxides' values were calculated beforehand in the DFT code, with the same PAW files. A threshold shift is the vacuum step of a blank, which is the same stack with a layer of HfO₂, less this stack's.", "check_against_measurements": "This method missed its check: for six elements, differences between mean shifts were 0.32 V off, where 0.25 was allowed and predicting no change gives 0.44. That supports a large change's direction, and not its size. The other quantities are unchecked. No measured shift was compared for Ca. Measured with Sc alone, in other stacks: −0.05 V for a whole film of its oxide, with fixed charge taken out (Adachi et al., ECS Transactions 11(4), 157, 2007).", "limits": "There is no silicon channel, gate metal or fixed charge, and the layer was put at the interface by hand. The potentials have no explicit long-range electrostatics. PET-MAD's energies favour large dipoles more than r²SCAN's do, so it probably exaggerates differences between layers. The slab's free faces can set its gap. The melt's height is fixed by an assumed volume for each oxide, which the added thickness mostly repeats.", "note": "This is one small glass. Its step scatters from glass to glass by 0.6 to 1.2 V, depending on the layer, so only the mean of many is a prediction. A state's shares are as the DFT code divides it among the atoms, and another division would give other shares.", "zero_of_the_shifts": "The blank only adds HfO₂ to HfO₂, which should shift nothing, yet its vacuum step lies 0.26 ± 0.05 V from that of the stack with no layer, for an unknown cause. So the zero of these shifts is unsure by about that much, and those from the blank were mostly more negative than the measured ones.", "threshold_shift_of_all_cells_V": {"mean": -0.496, "standard_error": 0.076, "cells": 128, "mean_from_the_stack_with_no_layer": -0.231}, "r2SCAN": {"vacuum_step_hafnia_less_silica_eV": -0.913, "slab_gap_eV": 4.577, "highest_filled_state_shares": {"O": 0.95, "Si": 0.0, "Hf": 0.04, "Ca": 0.0, "Sc": 0.0}, "lowest_empty_state_shares": {"O": 0.4, "Si": 0.0, "Hf": 0.58, "Ca": 0.0, "Sc": 0.02}, "threshold_shift_V": -0.376, "largest_force_left_eV_per_angstrom": 0.077, "dopants": {"Ca": {"effective_coordination_number": 4.12, "oxygen_bond_angstrom": 2.324, "share_of_its_oxygens_on_Si": 0.67, "share_of_its_oxygens_on_Hf": 0.4}, "Sc": {"effective_coordination_number": 4.6, "oxygen_bond_angstrom": 2.071, "share_of_its_oxygens_on_Si": 0.33, "share_of_its_oxygens_on_Hf": 0.72}}, "Si_O_Si_bridges": 42, "oxygens_on_one_Si": 12, "O_O_bonds": 0}, "structure_from_the_learned_potentials": {"cell_angstrom": [10.5, 10.5, 28.0], "elements": "O O O Si O Si Si Si Si O O O Si O O Si O O Si O Si O O Si O Si O Si O Si O O O O O Si O O Si O Si O O O O O O Si O O O O O O O Si O Si Si Si Si O Si O O O O O Si O O O O Hf O Hf Hf O O O O O O O O O Hf Hf O O O Hf O Hf O O O O Hf O Hf O O O Hf O Hf Hf O O O O Hf Hf Hf O Hf Hf O Hf O O O Hf Hf Hf O O O Hf O Hf O O O O O O O O Hf O O O O O O Ca Ca Sc O Sc Sc Ca O O Ca Sc O O O O", "tags": "101001111001011111000011000010001111110101010010000100011110101101010100221221221222211121211122222122112111212212211112111122121221112121111222111111111111111111", "positions_angstrom": [[2.986, 5.477, 9.845], [8.64, 5.703, 7.313], [2.01, 9.756, 8.96], [5.654, 4.928, 6.503], [6.681, 10.021, 8.612], [5.327, 0.349, 8.477], [3.999, 3.38, 15.331], [3.078, 6.698, 10.958], [1.716, 4.887, 9.031], [6.353, 4.644, 7.949], [8.553, 8.902, 7.194], [6.968, 6.568, 17.291], [1.719, 0.686, 8.294], [7.84, 8.832, 12.307], [7.488, 3.171, 12.008], [0.109, 7.361, 12.059], [4.774, 0.765, 9.967], [9.822, 2.251, 10.866], [2.967, 1.622, 5.725], [2.766, 3.223, 5.414], [8.082, 9.222, 8.692], [2.188, 3.916, 7.782], [7.848, 7.692, 9.272], [0.894, 2.606, 10.69], [8.873, 7.211, 5.166], [7.969, 4.474, 8.16], [9.904, 9.843, 5.154], [2.728, 4.519, 6.367], [9.589, 2.915, 17.17], [0.227, 0.651, 5.694], [0.451, 7.987, 6.535], [4.494, 1.259, 5.231], [8.645, 0.655, 12.392], [8.919, 9.903, 9.945], [8.13, 4.981, 9.705], [3.229, 8.728, 8.711], [1.457, 1.685, 9.498], [6.786, 6.671, 11.418], [8.563, 2.838, 5.772], [2.964, 10.226, 11.936], [8.208, 5.837, 5.742], [4.75, 1.316, 12.545], [2.876, 1.287, 7.319], [9.602, 3.052, 13.346], [8.455, 3.114, 7.385], [5.592, 3.574, 5.638], [5.096, 3.928, 14.289], [9.53, 8.482, 5.981], [0.432, 0.506, 7.31], [6.58, 5.996, 5.695], [1.726, 0.815, 5.032], [3.644, 7.977, 10.081], [4.114, 5.325, 6.629], [0.811, 6.047, 8.321], [7.326, 1.817, 5.356], [8.036, 6.506, 10.327], [5.463, 9.269, 11.6], [4.476, 0.092, 11.496], [6.365, 8.082, 12.251], [1.43, 6.865, 7.069], [8.963, 9.768, 11.583], [1.761, 5.754, 5.918], [8.817, 2.29, 12.134], [0.814, 4.114, 10.095], [8.563, 4.352, 5.086], [3.974, 6.242, 12.192], [5.712, 1.647, 7.47], [4.363, 9.63, 7.97], [5.797, 2.002, 5.899], [9.397, 6.604, 11.214], [2.737, 7.598, 7.7], [9.898, 2.016, 5.39], [8.319, 3.087, 21.154], [9.793, 10.086, 22.539], [0.806, 0.961, 14.515], [9.795, 3.086, 22.539], [1.956, 8.336, 21.436], [6.895, 10.012, 17.177], [0.589, 4.834, 22.906], [3.069, 6.586, 21.151], [3.31, 1.91, 15.136], [5.79, 6.588, 20.957], [8.648, 1.337, 22.967], [3.396, 4.836, 22.965], [8.317, 6.589, 21.155], [1.691, 4.864, 19.306], [5.664, 3.152, 18.789], [0.099, 9.967, 15.646], [0.588, 8.337, 22.909], [9.132, 4.9, 15.48], [5.788, 10.086, 20.958], [5.479, 10.064, 18.732], [4.441, 1.428, 18.857], [0.306, 6.578, 18.882], [0.542, 3.085, 20.951], [5.837, 1.336, 22.914], [3.071, 3.086, 21.15], [8.648, 8.338, 22.968], [4.542, 3.085, 22.541], [3.996, 10.061, 17.201], [7.206, 1.337, 21.443], [3.395, 1.337, 22.964], [4.102, 6.628, 17.096], [8.767, 1.031, 15.509], [7.207, 4.837, 21.441], [9.651, 8.325, 19.181], [5.538, 6.582, 18.757], [0.343, 10.118, 18.93], [0.54, 10.085, 20.952], [6.942, 4.834, 19.263], [0.54, 6.587, 20.952], [8.649, 4.839, 22.966], [8.231, 8.313, 17.69], [7.204, 8.338, 21.444], [1.958, 4.834, 21.436], [1.397, 10.5, 17.166], [2.894, 4.924, 17.534], [2.992, 1.363, 17.435], [9.678, 4.784, 18.907], [4.54, 10.086, 22.542], [1.683, 8.369, 19.16], [7.078, 3.096, 17.316], [4.413, 4.828, 18.939], [8.315, 4.833, 17.381], [1.957, 1.337, 21.435], [9.793, 6.587, 22.538], [6.925, 8.36, 19.266], [5.837, 4.836, 22.911], [1.756, 1.306, 19.284], [4.54, 6.585, 22.541], [5.792, 3.085, 20.957], [8.248, 1.33, 17.603], [9.452, 6.694, 17.325], [4.37, 3.198, 16.969], [3.395, 8.336, 22.963], [4.433, 8.314, 18.981], [0.588, 1.337, 22.906], [6.928, 1.298, 19.236], [1.47, 6.388, 17.212], [9.668, 1.357, 19.121], [0.368, 3.057, 18.842], [3.068, 10.086, 21.151], [8.317, 10.087, 21.154], [5.836, 8.336, 22.916], [1.296, 8.396, 15.545], [1.538, 7.062, 11.411], [2.952, 4.649, 15.45], [7.312, 9.706, 14.678], [8.64, 5.092, 13.289], [2.946, 8.303, 17.508], [1.761, 3.09, 17.369], [2.543, 1.164, 13.248], [10.471, 6.852, 15.53], [4.37, 6.248, 14.377], [1.815, 2.492, 12.002], [10.409, 6.66, 13.504], [5.31, 3.408, 12.11], [10.045, 2.538, 15.173], [6.023, 7.81, 13.794], [9.05, 8.502, 15.47], [10.333, 8.992, 12.021], [9.45, 10.041, 17.434]]}, "structure_after_r2SCAN": {"cell_angstrom": [10.5, 10.5, 28.0], "elements": "O O O Si O Si Si Si Si O O O Si O O Si O O Si O Si O O Si O Si O Si O Si O O O O O Si O O Si O Si O O O O O O Si O O O O O O O Si O Si Si Si Si O Si O O O O O Si O O O O Hf O Hf Hf O O O O O O O O O Hf Hf O O O Hf O Hf O O O O Hf O Hf O O O Hf O Hf Hf O O O O Hf Hf Hf O Hf Hf O Hf O O O Hf Hf Hf O O O Hf O Hf O O O O O O O O Hf O O O O O O Ca Ca Sc O Sc Sc Ca O O Ca Sc O O O O", "tags": "101001111001011111000011000010001111110101010010000100011110101101010100221221221222211121211122222122112111212212211112111122121221112121111222111111111111111111", "positions_angstrom": [[3.066, 5.495, 9.758], [8.64, 5.703, 7.313], [2.064, 9.762, 8.947], [5.654, 4.928, 6.503], [6.681, 10.021, 8.612], [5.331, 0.33, 8.413], [4.302, 3.419, 15.051], [3.235, 6.744, 10.828], [1.748, 4.907, 9.021], [6.353, 4.644, 7.949], [8.553, 8.902, 7.194], [7.307, 6.624, 16.963], [1.719, 0.686, 8.294], [8.009, 8.815, 12.204], [7.506, 3.065, 11.698], [0.259, 7.419, 11.846], [4.759, 0.717, 9.887], [9.921, 2.173, 10.725], [2.967, 1.622, 5.725], [2.766, 3.223, 5.414], [8.082, 9.222, 8.692], [2.188, 3.916, 7.782], [7.75, 7.707, 9.24], [0.974, 2.625, 10.65], [8.873, 7.211, 5.166], [7.969, 4.474, 8.16], [9.904, 9.843, 5.154], [2.728, 4.519, 6.367], [9.917, 2.981, 16.888], [0.227, 0.651, 5.694], [0.451, 7.987, 6.535], [4.494, 1.259, 5.231], [8.737, 0.651, 12.303], [9.003, 9.893, 9.86], [8.171, 4.984, 9.69], [3.288, 8.753, 8.634], [1.561, 1.718, 9.47], [6.987, 6.629, 11.461], [8.563, 2.838, 5.772], [3.117, 10.158, 11.894], [8.208, 5.837, 5.742], [4.897, 1.298, 12.413], [2.876, 1.287, 7.319], [9.614, 3.125, 13.095], [8.455, 3.114, 7.385], [5.592, 3.574, 5.638], [5.385, 3.958, 13.996], [9.53, 8.482, 5.981], [0.432, 0.506, 7.31], [6.58, 5.996, 5.695], [1.726, 0.815, 5.032], [3.83, 8.007, 9.956], [4.114, 5.325, 6.629], [0.811, 6.047, 8.321], [7.326, 1.817, 5.356], [8.127, 6.53, 10.249], [5.64, 9.259, 11.492], [4.605, 0.042, 11.414], [6.529, 8.091, 12.189], [1.43, 6.865, 7.069], [9.096, 9.78, 11.49], [1.761, 5.754, 5.918], [8.858, 2.274, 11.937], [0.865, 4.152, 10.114], [8.563, 4.352, 5.086], [4.153, 6.3, 12.042], [5.712, 1.647, 7.47], [4.385, 9.638, 7.825], [5.797, 2.002, 5.899], [9.584, 6.735, 10.913], [2.737, 7.598, 7.7], [9.898, 2.016, 5.39], [8.694, 3.152, 20.813], [10.167, 10.15, 22.198], [1.028, 1.099, 14.287], [10.169, 3.151, 22.198], [2.33, 8.4, 21.094], [7.222, 10.09, 16.866], [0.963, 4.899, 22.565], [3.443, 6.65, 20.81], [3.623, 1.935, 14.915], [6.164, 6.652, 20.616], [9.022, 1.402, 22.626], [3.771, 4.901, 22.624], [8.692, 6.654, 20.814], [2.051, 4.941, 18.969], [6.0, 3.216, 18.461], [0.358, 10.042, 15.342], [0.962, 8.401, 22.568], [9.418, 4.911, 15.197], [6.163, 10.151, 20.617], [5.828, 10.131, 18.412], [4.791, 1.495, 18.525], [0.66, 6.646, 18.548], [0.917, 3.15, 20.61], [6.211, 1.4, 22.573], [3.445, 3.151, 20.809], [9.023, 8.403, 22.626], [4.917, 3.15, 22.2], [4.348, 10.119, 16.879], [7.58, 1.402, 21.102], [3.77, 1.402, 22.623], [4.444, 6.679, 16.755], [9.029, 1.109, 15.239], [7.582, 4.902, 21.1], [10.006, 8.385, 18.838], [5.89, 6.645, 18.424], [0.696, 10.172, 18.599], [0.914, 10.15, 20.611], [7.304, 4.898, 18.924], [0.915, 6.651, 20.611], [9.024, 4.903, 22.625], [8.572, 8.368, 17.354], [7.578, 8.402, 21.103], [2.332, 4.899, 21.094], [1.748, 10.509, 16.829], [3.231, 4.988, 17.227], [3.322, 1.408, 17.122], [10.042, 4.848, 18.605], [4.914, 10.15, 22.201], [2.045, 8.429, 18.836], [7.407, 3.149, 16.996], [4.766, 4.9, 18.626], [8.646, 4.888, 17.115], [2.331, 1.401, 21.094], [10.168, 6.651, 22.197], [7.27, 8.425, 18.93], [6.212, 4.9, 22.57], [2.114, 1.353, 18.945], [4.915, 6.649, 22.2], [6.166, 3.15, 20.616], [8.587, 1.394, 17.319], [9.782, 6.736, 17.014], [4.71, 3.292, 16.669], [3.77, 8.401, 22.622], [4.778, 8.37, 18.646], [0.962, 1.402, 22.565], [7.27, 1.358, 18.92], [1.818, 6.477, 16.868], [10.027, 1.414, 18.817], [0.717, 3.115, 18.523], [3.442, 10.151, 20.81], [8.691, 10.152, 20.814], [6.21, 8.401, 22.575], [1.521, 8.468, 15.125], [1.706, 7.158, 11.237], [3.23, 4.663, 15.146], [7.53, 9.882, 14.478], [8.687, 5.155, 13.111], [3.305, 8.371, 17.2], [2.107, 3.149, 17.066], [2.746, 1.181, 13.11], [10.752, 6.918, 15.22], [4.607, 6.308, 14.212], [1.935, 2.53, 11.928], [10.512, 6.645, 13.236], [5.374, 3.392, 11.825], [10.254, 2.665, 14.88], [6.194, 7.888, 13.733], [9.298, 8.584, 15.199], [10.494, 9.053, 11.9], [9.778, 10.113, 17.136]]}, "run_times": ["melt and quench of 2 cells with the learned potential PET-MAD, 64 runs (162 atoms): 2,606 to 8,072 s each on 4 vCPUs (AMD EPYC, Intel Xeon).", "r²SCAN relaxation, 128 runs (162 atoms): 84 to 991 s each on 16 vCPUs (AMD EPYC, Intel Xeon).", "HSE06 single point, 4 runs (162 atoms): 425 to 813 s each on 16 vCPUs (AMD EPYC, Intel Xeon)."]}